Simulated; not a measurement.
{"formula": "Sr2Fe2OSe2F2", "space_group": "I4/mmm", "property": "dielectric response", "method": {"name": "r²SCAN finite displacements for the vibrations and the Born charges, by forces and Berry phases, and HSE06 perturbation theory for the electronic permittivity, at 0 K, in its magnetic order and averaged over that order's domains", "program": "dft", "known_error": "In our tests of this method on magnetic insulators in which HSE06 gave a value, most of them with a U, the electronic permittivity was typically 5% from the measured one (12 crystals, whose mean errors reached 10%), and the static one typically 7% (15, many measured at room temperature, whose mean errors reached 21%)."}, "notes": ["Perturbation theory here doesn't take r²SCAN with spin, so the electronic permittivity is HSE06's, on the same structure.", "The indices and the reflectance, at normal incidence, hold well below the gap and above the vibrations, and the polarisability is by Clausius and Mossotti's relation. A single permittivity is a mean over directions, and the single index and the reflectance follow from the mean electronic permittivity. The principal indices are listed lowest first, and the birefringence is their spread.", "Tensors have x along a and y in the plane of a and b, and a Born tensor is that of the atom at its site's listed position, with a row for each direction of the field.", "The listed frequencies are harmonic, at Γ and transverse, with each degenerate set given once. Stability away from Γ wasn't calculated.", "The remaining notes are on the crystal's structure and ground state.", "r²SCAN can choose the wrong magnetic order, or give one to a crystal that really has none.", "r²SCAN puts the magnetic metals Cr, Fe and Co too low in energy beside many of their compounds, so this crystal's energy above the hull may be too high."], "caution": "Some of these results are doubtful; see the notes after them.", "values": {"static_permittivity": 15.1, "electronic_permittivity": 4.67, "ionic_permittivity": 10.4, "refractive_index": 2.16, "principal_refractive_indices": [1.99, 2.243, 2.243], "birefringence": 0.252, "reflectance_below_the_gap": 0.135, "electronic_polarisability_Å3_per_formula_unit": 20.4, "static_permittivity_tensor": [[15.0, 0, 0], [0, 15.0, 0], [0, 0, 15.2]], "electronic_permittivity_tensor": [[5.03, 0, 0], [0, 5.03, 0], [0, 0, 3.96]], "born_charges_e": [{"site": "Sr", "mean": 2.8, "tensor": [[2.58, 0, 0], [0, 2.58, 0], [0, 0, 3.24]]}, {"site": "Fe", "mean": 2.15, "tensor": [[2.97, 0, 0], [0, 2.53, 0], [0, 0, 0.94]]}, {"site": "O", "mean": -2.79, "tensor": [[-3.74, 0, 0], [0, -3.74, 0], [0, 0, -0.9]]}, {"site": "Se", "mean": -1.89, "tensor": [[-2.12, 0, 0], [0, -2.12, 0], [0, 0, -1.44]]}, {"site": "F", "mean": -1.66, "tensor": [[-1.34, 0, 0], [0, -1.34, 0], [0, 0, -2.29]]}], "infrared_active_frequencies_cm-1": [77, 81, 141, 163, 168, 232, 251, 322, 416], "permittivity_that_each_adds": [2.14, 0.0, 4.23, 0.13, 0.76, 1.18, 0.58, 0.26, 1.09], "other_optical_frequencies_cm-1": [95, 101, 136, 152, 190, 234, 301], "highest_polar_longitudinal_frequency_cm-1": 494}, "structure": {"cell": {"a": 4.069, "c": 18.755}, "sites": [["Sr", "4e", 0, 0, 0.1746], ["Fe", "4c", 0, 0.5, 0], ["O", "2a", 0, 0, 0], ["Se", "4e", 0, 0, 0.4042], ["F", "4d", 0, 0.5, 0.25]], "relaxed_in": "r²SCAN", "starting_structure": "a calculated one from the Materials Project"}, "ground_state": {"method": "r²SCAN", "program": "dft", "energy_above_hull_meV_per_atom": 26, "magnetic_order": "antiferromagnetic"}, "notes_on_the_results": {"notes": ["Of the 10.4 that the ions add to the mean permittivity, 4.23 comes from the vibration at 141 cm⁻¹ (kinetic energy 58% Se and 34% Fe), 2.14 from that at 77 cm⁻¹ (54% Sr, 17% Se, 15% Fe and 12% O) and 1.18 from that at 232 cm⁻¹ (82% F and 17% Sr). The polar vibrations' mean frequency, weighted by what each adds and taken over inverse squares, is 126 cm⁻¹.", "The lowest optical vibration's kinetic energy is 54% Sr, 17% Se, 15% Fe and 12% O, and the highest one's 89% O.", "Where the gap without exact exchange is narrow or closed, as it is here, HSE06's electronic permittivity can be far off.", "Whether it has a gap depends on its magnetic state, since it is a metal in at least one other that was tried.", "The structure's symmetry forbids piezoelectricity.", "For comparison, the crystal was relaxed again and calculated wholly in PBEsol, with a U of 3.5 eV on Fe. Its volume there is 1.5% smaller. Its gap on the k-mesh is then 1.92 eV. That gives a mean electronic permittivity of 5.43 and a static one of 16.1, with the lowest vibration at 68 cm⁻¹. That relaxation, and any run in PBEsol with phonons or Berry phases, count in this record's times, but not in its values.", "The remaining notes are on the crystal's structure and ground state.", "Without a U, the gap in r²SCAN of a compound with moments on an open d shell can be several times too narrow."]}, "run_times": {"this_property": ["r²SCAN finite-difference Γ-point phonons with their ground state (36 atoms, 75 k-points, spin-polarised): 49 min on 16 vCPUs (AMD EPYC).", "r²SCAN single point with Berry-phase polarisation, 35 runs (36 atoms, 100 k-points, spin-polarised): 7.6 to 20 min each on 16 vCPUs (AMD EPYC), summing to 8.7 h.", "HSE06 single point (36 atoms, 18 k-points, spin-polarised): 2.1 min on 16 vCPUs (AMD EPYC).", "HSE06 DFPT permittivity and Born charges with their ground state (36 atoms, 18 k-points, further k-points of its own for the field's response, spin-polarised): 29 min on 32 vCPUs (AMD EPYC).", "PBEsol+U single point, 2 runs (36 atoms, 18 k-points, spin-polarised): 41 to 42 s each on 4 vCPUs (AMD EPYC).", "PBEsol+U single point (36 atoms, 75 k-points, spin-polarised): 26 s on 16 vCPUs (AMD EPYC).", "PBEsol+U search for the lowest filling of the orbitals (36 atoms, 9 k-points, spin-polarised, light settings): 44 s on 16 vCPUs (AMD EPYC).", "PBEsol+U relaxation (36 atoms, 18 k-points, spin-polarised, 6 steps): 36 s on 16 vCPUs (AMD EPYC).", "PBEsol+U single point with band energies, 3 runs (36 atoms, 75 k-points, spin-polarised): from 35 s (bands at 10 k-points) to 82 s (bands at 60 k-points) on 16 vCPUs (AMD EPYC), summing to 2.8 min.", "PBEsol+U DFPT Γ-point phonons, permittivity and Born charges with their ground state (36 atoms, 32 k-points, further k-points of its own for the field's response, spin-polarised): 9.1 min on 16 vCPUs (AMD EPYC).", "Together these used 172 vCPU-hours."]}}